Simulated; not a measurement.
{"formula": "SrCuSbS3", "space_group": "P2_1/m", "property": "spin–orbit splittings at the band edges", "method": {"name": "r²SCAN with spin–orbit coupling", "program": "dft", "known_error": "In our tests on 11 semiconductors with no atom heavier than tellurium, r²SCAN's split-off energies were typically 5% under the measured ones (in Carrier and Wei, arXiv:cond-mat/0403409), while its gaps are usually too narrow, and its spin splittings have had only one test against measurement (Sakano et al., arXiv:1205.3005)."}, "notes": ["The bands, and so the gap, were made self-consistent with spin–orbit coupling, with no atom moved.", "The crystal has an inversion, which with time reversal keeps every level twofold, so no band's spins are split.", "Coordinates of k are in the reciprocal axes of the conventional cell.", "The remaining notes are on the crystal's structure and ground state.", "r²SCAN puts Cu's and Ag's filled d levels too high, so such a compound's gap is typically 0.6 to 1.1 eV too narrow, and can close."], "values": {"r²SCAN_gap_without_the_coupling_eV": 1.05, "r²SCAN_gap_with_the_coupling_eV": 0.96, "valence_top_at": "zone-boundary point k = (0, 0, 0.5)", "conduction_bottom_at": "near k = (0.5, 0, −0.17)", "valence_spin_splitting_meV": 0, "valence_spin_splitting_coefficient_α_eV_Å": 0, "conduction_spin_splitting_meV": 0, "conduction_spin_splitting_coefficient_α_eV_Å": 0}, "structure": {"cell": {"a": 8.35, "b": 3.933, "c": 8.609, "beta": 103.45}, "sites": [["Sr", "2e", 0.183, 0.25, 0.2393], ["Cu", "2e", 0.0802, 0.25, 0.5842], ["Sb", "2e", 0.6675, 0.25, 0.1638], ["S", "2e", 0.1089, 0.25, 0.8659], ["S", "2e", 0.5661, 0.25, 0.8347], ["S", "2e", 0.7895, 0.25, 0.4878]], "relaxed_in": "r²SCAN", "starting_structure": "a calculated one from the Alexandria database"}, "ground_state": {"method": "r²SCAN", "program": "dft", "energy_above_hull_meV_per_atom": 85, "magnetic_order": "none"}, "notes_on_the_results": {"notes": ["Without the coupling, neither edge is a threefold level that lies clear of the other bands, so no split-off energy is given.", "The remaining notes are on the crystal's structure and ground state.", "Another structure of this formula, one built by analogy with a form of BaCuSbS₃, in space group Pbam, lies 82 meV per atom below the crystal."]}, "run_times": {"this_property": ["r²SCAN+SOC single point with band energies (12 atoms, 36 k-points, with a search for the band edges over many further k-points): 14 s on 16 vCPUs (AMD EPYC)."]}}